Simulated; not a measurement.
{"material": "amorphous Sr₀.₈B₀.₂O₁.₁ on GaN", "family": "amorphous insulators on GaN and silicon carbide", "design": {"channel": "GaN", "host": "Sr", "guest": "B", "share": 0.2, "nitrogen": 0}, "what": "one periodic stack of amorphous Sr₀.₈B₀.₂O₁.₁ and GaN(0001), with two interfaces", "formula": "Ga120Sr40B10H18N120O64", "method": "Quenched from the melt with the learned potential PET-MAD, and partly relaxed in r²SCAN with the channel's inner planes held. The barriers use this stack's line-up, HSE06 edges for the channel, and dielectric-dependent PBE0 edges for the vibrating glass. The channel is two mirrored halves, whose backs are capped with hydrogen and face each other across a gap.", "check_against_measurements": {"summary": "Barriers for holes were compared with 18 photoemission values from three groups, mostly of simple oxides on GaN. A change of insulator within one group's values was 0.63 eV off, against 1.03 eV for predicting no change, but among the metal oxides alone it was hardly better than predicting no change. Barriers for electrons failed the same check (1.6 eV off, no better than no change), and oxynitrides, the interface's own dipole and the other properties are unchecked.", "properties": {"barrier for holes": {"bar": "missed, with an error in a change of 0.63 eV, where 0.5 was allowed and predicting no change gives 1.03", "least_change_taken_as_resolved": "0.65 eV"}}, "failed": {"barrier for electrons": "an error in a change of 1.63 eV, against a bar of 0.50 and 1.60 for predicting no change"}}, "known_limit": "Against 12 measured cases on GaN and SiC, ten of this method's conduction edges were within about 0.8 eV, as often high as low. MgO's was about 3 eV too low, and that of an oxide of Al and Ti 1.5 eV too high. So a change in the barrier for electrons between insulators was no better than predicting none.", "caveats": ["By our own rule, a cell is partly crystallised if its cations' strongest Bragg peak is over half a perfect crystal's. Glassy ones have 0.15 to 0.4 of it, and some lie between.", "The hybrid's gaps of these glasses can miss those of real films by about 2 eV either way. Silica's is 9.9 eV against a measured 8.9 (Afanas'ev and Stesmans, 2000), and MgO's barriers on GaN are 2.3 eV for holes and 0.1 for electrons, against a measured 1.2 and 2.8 (Supardan and colleagues, 2019)."], "quench_ps": 13.8, "partly_crystallised": false, "strongest_bragg_peak_of_the_cations": 0.186, "barriers_ev": {"electrons": 2.395, "holes": -0.428}, "r2scan_gap_at_one_k_point_ev": 0.889, "largest_force_left_ev_angstrom": 0.686, "structure_from_learned_potential": {"lattice_angstrom": [[9.567, 5.524, 0.0], [-9.567, 5.524, 0.0], [0.0, 0.0, 49.305]], "sites_fractional": [["Ga", 0.986, 0.4747, 0.5676], ["Ga", 0.1721, 0.8248, 0.5735], ["Ga", 0.0003, 0.0084, 0.5728], ["Ga", 0.1722, 0.3307, 0.5588], ["Ga", 0.33, 0.665, 0.5614], ["Ga", 0.3354, 0.1591, 0.5711], ["Ga", 0.5003, 0.5026, 0.5716], ["Ga", 0.67, 0.8344, 0.5737], ["Ga", 0.5093, 0.006, 0.571], ["Ga", 0.6685, 0.3363, 0.5612], ["Ga", 0.8376, 0.6642, 0.5737], ["Ga", 0.8379, 0.1838, 0.569], ["N", 0.1553, 0.652, 0.5566], ["N", 0.3365, 0.9935, 0.5572], ["N", 0.172, 0.1633, 0.5557], ["N", 0.337, 0.5015, 0.5541], ["N", 0.5008, 0.8316, 0.5574], ["N", 0.4984, 0.3335, 0.5568], ["N", 0.6709, 0.6678, 0.5582], ["N", 0.8313, 0.0069, 0.5585], ["N", 0.6689, 0.1699, 0.5541], ["N", 0.8366, 0.5021, 0.5548], ["N", 0.0046, 0.8369, 0.5601], ["N", 0.0074, 0.3285, 0.5517], ["Ga", 0.1633, 0.666, 0.516], ["Ga", 0.3336, 0.9984, 0.5176], ["Ga", 0.1665, 0.1618, 0.5156], ["Ga", 0.3361, 0.5011, 0.5141], ["Ga", 0.5036, 0.8361, 0.5165], ["Ga", 0.4974, 0.3331, 0.5162], ["Ga", 0.6684, 0.6677, 0.5182], ["Ga", 0.8333, 0.0006, 0.518], ["Ga", 0.6666, 0.1652, 0.515], ["Ga", 0.8349, 0.503, 0.5153], ["Ga", 0.0005, 0.8337, 0.5188], ["Ga", 0.9987, 0.3327, 0.5135], ["N", 0.0, 0.5, 0.5034], ["N", 0.1667, 0.8333, 0.5034], ["N", 0.0, 0.0, 0.5034], ["N", 0.1667, 0.3333, 0.5034], ["N", 0.3333, 0.6667, 0.5034], ["N", 0.3333, 0.1667, 0.5034], ["N", 0.5, 0.5, 0.5034], ["N", 0.6667, 0.8333, 0.5034], ["N", 0.5, 0.0, 0.5034], ["N", 0.6667, 0.3333, 0.5034], ["N", 0.8333, 0.6667, 0.5034], ["N", 0.8333, 0.1667, 0.5034], ["Ga", 0.0, 0.5, 0.4637], ["Ga", 0.1667, 0.8333, 0.4637], ["Ga", 0.0, 0.0, 0.4637], ["Ga", 0.1667, 0.3333, 0.4637], ["Ga", 0.3333, 0.6667, 0.4637], ["Ga", 0.3333, 0.1667, 0.4637], ["Ga", 0.5, 0.5, 0.4637], ["Ga", 0.6667, 0.8333, 0.4637], ["Ga", 0.5, 0.0, 0.4637], ["Ga", 0.6667, 0.3333, 0.4637], ["Ga", 0.8333, 0.6667, 0.4637], ["Ga", 0.8333, 0.1667, 0.4637], ["N", 0.1667, 0.6667, 0.4507], ["N", 0.3333, 1.0, 0.4507], ["N", 0.1667, 0.1667, 0.4507], ["N", 0.3333, 0.5, 0.4507], ["N", 0.5, 0.8333, 0.4507], ["N", 0.5, 0.3333, 0.4507], ["N", 0.6667, 0.6667, 0.4507], ["N", 0.8333, 1.0, 0.4507], ["N", 0.6667, 0.1667, 0.4507], ["N", 0.8333, 0.5, 0.4507], ["N", 0.0, 0.8333, 0.4507], ["N", 1.0, 0.3333, 0.4507], ["Ga", 0.1667, 0.6667, 0.411], ["Ga", 0.3333, 1.0, 0.411], ["Ga", 0.1667, 0.1667, 0.411], ["Ga", 0.3333, 0.5, 0.411], ["Ga", 0.5, 0.8333, 0.411], ["Ga", 0.5, 0.3333, 0.411], ["Ga", 0.6667, 0.6667, 0.411], ["Ga", 0.8333, 1.0, 0.411], ["Ga", 0.6667, 0.1667, 0.411], ["Ga", 0.8333, 0.5, 0.411], ["Ga", 0.0, 0.8333, 0.411], ["Ga", 1.0, 0.3333, 0.411], ["N", 0.0, 0.5, 0.3981], ["N", 0.1667, 0.8333, 0.3981], ["N", 0.0, 0.0, 0.3981], ["N", 0.1667, 0.3333, 0.3981], ["N", 0.3333, 0.6667, 0.3981], ["N", 0.3333, 0.1667, 0.3981], ["N", 0.5, 0.5, 0.3981], ["N", 0.6667, 0.8333, 0.3981], ["N", 0.5, 0.0, 0.3981], ["N", 0.6667, 0.3333, 0.3981], ["N", 0.8333, 0.6667, 0.3981], ["N", 0.8333, 0.1667, 0.3981], ["Ga", 0.0, 0.5, 0.3584], ["Ga", 0.1667, 0.8333, 0.3584], ["Ga", 0.0, 0.0, 0.3584], ["Ga", 0.1667, 0.3333, 0.3584], ["Ga", 0.3333, 0.6667, 0.3584], ["Ga", 0.3333, 0.1667, 0.3584], ["Ga", 0.5, 0.5, 0.3584], ["Ga", 0.6667, 0.8333, 0.3584], ["Ga", 0.5, 0.0, 0.3584], ["Ga", 0.6667, 0.3333, 0.3584], ["Ga", 0.8333, 0.6667, 0.3584], ["Ga", 0.8333, 0.1667, 0.3584], ["N", 0.1667, 0.6667, 0.3454], ["N", 0.3333, 1.0, 0.3454], ["N", 0.1667, 0.1667, 0.3454], ["N", 0.3333, 0.5, 0.3454], ["N", 0.5, 0.8333, 0.3454], ["N", 0.5, 0.3333, 0.3454], ["N", 0.6667, 0.6667, 0.3454], ["N", 0.8333, 1.0, 0.3454], ["N", 0.6667, 0.1667, 0.3454], ["N", 0.8333, 0.5, 0.3454], ["N", 0.0, 0.8333, 0.3454], ["N", 1.0, 0.3333, 0.3454], ["H", 0.3333, 1.0, 0.3247], ["H", 0.1667, 0.1667, 0.3247], ["H", 0.3333, 0.5, 0.3247], ["H", 0.5, 0.8333, 0.3247], ["H", 0.6667, 0.6667, 0.3247], ["H", 0.6667, 0.1667, 0.3247], ["H", 0.8333, 0.5, 0.3247], ["H", 0.0, 0.8333, 0.3247], ["H", 1.0, 0.3333, 0.3247], ["Ga", 0.0074, 0.5043, 0.9996], ["Ga", 0.1733, 0.8382, 0.9963], ["Ga", 0.9936, 0.9996, 0.0012], ["Ga", 0.1775, 0.3385, 0.9978], ["Ga", 0.3272, 0.6663, 0.9995], ["Ga", 0.3315, 0.1651, 0.0063], ["Ga", 0.5018, 0.4997, 0.0005], ["Ga", 0.6704, 0.8372, 1.0], ["Ga", 0.5092, 0.0064, 0.9994], ["Ga", 0.6678, 0.3375, 0.0003], ["Ga", 0.8355, 0.6687, 0.0073], ["Ga", 0.8342, 0.1714, 0.0003], ["N", 0.1669, 0.6731, 0.0132], ["N", 0.3395, 0.0017, 0.0127], ["N", 0.1637, 0.164, 0.0131], ["N", 0.3399, 0.5068, 0.0131], ["N", 0.4996, 0.8331, 0.0113], ["N", 0.4991, 0.3328, 0.0137], ["N", 0.6681, 0.6687, 0.0138], ["N", 0.8311, 0.0043, 0.0142], ["N", 0.6697, 0.1743, 0.0137], ["N", 0.838, 0.5018, 0.013], ["N", 0.0041, 0.8364, 0.0125], ["N", 0.0064, 0.3357, 0.0119], ["Ga", 0.1668, 0.6677, 0.0524], ["Ga", 0.3342, 0.9983, 0.0529], ["Ga", 0.1651, 0.1671, 0.0532], ["Ga", 0.3336, 0.501, 0.0524], ["Ga", 0.4994, 0.8328, 0.0519], ["Ga", 0.5011, 0.3343, 0.0536], ["Ga", 0.6653, 0.6673, 0.0536], ["Ga", 0.8325, 0.0007, 0.0532], ["Ga", 0.667, 0.1671, 0.0529], ["Ga", 0.8346, 0.4985, 0.0534], ["Ga", 0.0032, 0.8356, 0.053], ["Ga", 0.0012, 0.3334, 0.0519], ["N", 0.0, 0.5, 0.0657], ["N", 0.1667, 0.8333, 0.0657], ["N", 0.0, 0.0, 0.0657], ["N", 0.1667, 0.3333, 0.0657], ["N", 0.3333, 0.6667, 0.0657], ["N", 0.3333, 0.1667, 0.0657], ["N", 0.5, 0.5, 0.0657], ["N", 0.6667, 0.8333, 0.0657], ["N", 0.5, 0.0, 0.0657], ["N", 0.6667, 0.3333, 0.0657], ["N", 0.8333, 0.6667, 0.0657], ["N", 0.8333, 0.1667, 0.0657], ["Ga", 0.0, 0.5, 0.1053], ["Ga", 0.1667, 0.8333, 0.1053], ["Ga", 0.0, 0.0, 0.1053], ["Ga", 0.1667, 0.3333, 0.1053], ["Ga", 0.3333, 0.6667, 0.1053], ["Ga", 0.3333, 0.1667, 0.1053], ["Ga", 0.5, 0.5, 0.1053], ["Ga", 0.6667, 0.8333, 0.1053], ["Ga", 0.5, 0.0, 0.1053], ["Ga", 0.6667, 0.3333, 0.1053], ["Ga", 0.8333, 0.6667, 0.1053], ["Ga", 0.8333, 0.1667, 0.1053], ["N", 0.1667, 0.6667, 0.1183], ["N", 0.3333, 1.0, 0.1183], ["N", 0.1667, 0.1667, 0.1183], ["N", 0.3333, 0.5, 0.1183], ["N", 0.5, 0.8333, 0.1183], ["N", 0.5, 0.3333, 0.1183], ["N", 0.6667, 0.6667, 0.1183], ["N", 0.8333, 1.0, 0.1183], ["N", 0.6667, 0.1667, 0.1183], ["N", 0.8333, 0.5, 0.1183], ["N", 0.0, 0.8333, 0.1183], ["N", 1.0, 0.3333, 0.1183], ["Ga", 0.1667, 0.6667, 0.158], ["Ga", 0.3333, 1.0, 0.158], ["Ga", 0.1667, 0.1667, 0.158], ["Ga", 0.3333, 0.5, 0.158], ["Ga", 0.5, 0.8333, 0.158], ["Ga", 0.5, 0.3333, 0.158], ["Ga", 0.6667, 0.6667, 0.158], ["Ga", 0.8333, 1.0, 0.158], ["Ga", 0.6667, 0.1667, 0.158], ["Ga", 0.8333, 0.5, 0.158], ["Ga", 0.0, 0.8333, 0.158], ["Ga", 1.0, 0.3333, 0.158], ["N", 0.0, 0.5, 0.171], ["N", 0.1667, 0.8333, 0.171], ["N", 0.0, 0.0, 0.171], ["N", 0.1667, 0.3333, 0.171], ["N", 0.3333, 0.6667, 0.171], ["N", 0.3333, 0.1667, 0.171], ["N", 0.5, 0.5, 0.171], ["N", 0.6667, 0.8333, 0.171], ["N", 0.5, 0.0, 0.171], ["N", 0.6667, 0.3333, 0.171], ["N", 0.8333, 0.6667, 0.171], ["N", 0.8333, 0.1667, 0.171], ["Ga", 0.0, 0.5, 0.2107], ["Ga", 0.1667, 0.8333, 0.2107], ["Ga", 0.0, 0.0, 0.2107], ["Ga", 0.1667, 0.3333, 0.2107], ["Ga", 0.3333, 0.6667, 0.2107], ["Ga", 0.3333, 0.1667, 0.2107], ["Ga", 0.5, 0.5, 0.2107], ["Ga", 0.6667, 0.8333, 0.2107], ["Ga", 0.5, 0.0, 0.2107], ["Ga", 0.6667, 0.3333, 0.2107], ["Ga", 0.8333, 0.6667, 0.2107], ["Ga", 0.8333, 0.1667, 0.2107], ["N", 0.1667, 0.6667, 0.2237], ["N", 0.3333, 1.0, 0.2237], ["N", 0.1667, 0.1667, 0.2237], ["N", 0.3333, 0.5, 0.2237], ["N", 0.5, 0.8333, 0.2237], ["N", 0.5, 0.3333, 0.2237], ["N", 0.6667, 0.6667, 0.2237], ["N", 0.8333, 1.0, 0.2237], ["N", 0.6667, 0.1667, 0.2237], ["N", 0.8333, 0.5, 0.2237], ["N", 0.0, 0.8333, 0.2237], ["N", 1.0, 0.3333, 0.2237], ["H", 0.3333, 1.0, 0.2444], ["H", 0.1667, 0.1667, 0.2444], ["H", 0.3333, 0.5, 0.2444], ["H", 0.5, 0.8333, 0.2444], ["H", 0.6667, 0.6667, 0.2444], ["H", 0.6667, 0.1667, 0.2444], ["H", 0.8333, 0.5, 0.2444], ["H", 0.0, 0.8333, 0.2444], ["H", 1.0, 0.3333, 0.2444], ["O", 0.5716, 0.9012, 0.7321], ["O", 0.9589, 0.5565, 0.8836], ["O", 0.7678, 0.2854, 0.6611], ["O", 0.8759, 0.8551, 0.7441], ["O", 0.8079, 0.9426, 0.8054], ["Sr", 0.8203, 0.0614, 0.634], ["O", 0.4208, 0.5685, 0.8816], ["Sr", 0.0715, 0.0199, 0.7749], ["O", 0.1967, 0.2677, 0.8634], ["O", 0.7707, 0.211, 0.7882], ["O", 0.4144, 0.9797, 0.6634], ["O", 0.971, 0.6072, 0.6784], ["O", 0.0735, 0.8517, 0.6813], ["Sr", 0.5539, 0.8331, 0.8153], ["O", 0.8917, 0.3318, 0.596], ["O", 0.2032, 0.1154, 0.9113], ["Sr", 0.0532, 0.8948, 0.928], ["Sr", 0.1499, 0.758, 0.8082], ["Sr", 0.1888, 0.0103, 0.8618], ["O", 0.3948, 0.8852, 0.7932], ["O", 0.8213, 0.7044, 0.6758], ["O", 0.5358, 0.551, 0.7248], ["O", 0.2823, 0.6415, 0.9624], ["Sr", 0.7276, 0.663, 0.7766], ["O", 0.2077, 0.9982, 0.8129], ["Sr", 0.3686, 0.4729, 0.6826], ["O", 0.1823, 0.3184, 0.7157], ["Sr", 0.838, 0.4041, 0.9233], ["B", 0.0581, 0.1836, 0.8699], ["Sr", 0.0009, 0.6822, 0.7333], ["B", 0.6081, 0.4378, 0.9502], ["O", 0.7101, 0.5947, 0.8242], ["O", 0.014, 0.0623, 0.6082], ["O", 0.5042, 0.3698, 0.6633], ["O", 0.6759, 0.3767, 0.9638], ["O", 0.1962, 0.8731, 0.9609], ["Sr", 0.683, 0.7861, 0.7034], ["B", 0.8239, 0.9205, 0.9504], ["Sr", 0.546, 0.2045, 0.6333], ["O", 0.2305, 0.7199, 0.7309], ["O", 0.8309, 0.0472, 0.6833], ["Sr", 0.3435, 0.122, 0.6892], ["O", 0.2028, 0.7925, 0.6084], ["B", 0.9543, 0.7236, 0.6775], ["Sr", 0.3795, 0.925, 0.9211], ["O", 0.5038, 0.6386, 0.7911], ["O", 0.6986, 0.8378, 0.9632], ["O", 0.6777, 0.1427, 0.9234], ["Sr", 0.0289, 0.0413, 0.704], ["Sr", 0.7243, 0.0104, 0.89], ["O", 0.4866, 0.788, 0.9031], ["O", 0.5475, 0.2087, 0.7209], ["Sr", 0.6483, 0.6291, 0.6355], ["Sr", 0.4709, 0.4531, 0.8208], ["Sr", 0.6239, 0.0616, 0.6927], ["Sr", 0.9764, 0.3353, 0.6925], ["O", 0.6569, 0.1439, 0.8548], ["Sr", 0.1519, 0.4803, 0.872], ["Sr", 0.8252, 0.4748, 0.8352], ["O", 0.229, 0.3458, 0.9635], ["O", 0.667, 0.8327, 0.6105], ["B", 0.6778, 0.1145, 0.95], ["O", 0.2211, 0.3937, 0.762], ["O", 0.1541, 0.4972, 0.9246], ["O", 0.8073, 0.1704, 0.9631], ["O", 0.6031, 0.7879, 0.8623], ["O", 0.1559, 0.4843, 0.66], ["O", 0.0084, 0.1919, 0.7493], ["O", 0.4436, 0.0862, 0.8801], ["O", 0.4487, 0.4917, 0.6062], ["Sr", 0.4001, 0.3186, 0.7449], ["O", 0.5492, 0.0311, 0.9628], ["Sr", 0.8712, 0.1792, 0.8282], ["Sr", 0.7031, 0.3301, 0.7582], ["O", 0.8412, 0.9397, 0.9235], ["Sr", 0.4398, 0.8171, 0.629], ["B", 0.1538, 0.5483, 0.9495], ["O", 0.331, 0.1505, 0.6075], ["Sr", 0.0131, 0.4214, 0.7761], ["O", 0.5476, 0.5024, 0.9646], ["B", 0.5023, 0.7135, 0.8818], ["Sr", 0.2415, 0.2941, 0.6273], ["Sr", 0.8275, 0.8112, 0.8437], ["B", 0.1376, 0.3025, 0.7422], ["O", 0.9844, 0.2374, 0.884], ["O", 0.0166, 0.7421, 0.8519], ["O", 0.6096, 0.4398, 0.923], ["Sr", 0.0614, 0.2079, 0.9312], ["O", 0.9779, 0.047, 0.8613], ["Sr", 0.4637, 0.1203, 0.8092], ["O", 0.5781, 0.0398, 0.6053], ["Sr", 0.4003, 0.6485, 0.7496], ["Sr", 0.9563, 0.4971, 0.6345], ["Sr", 0.7724, 0.0177, 0.7605], ["B", 0.0381, 0.6961, 0.8769], ["Sr", 0.2441, 0.7234, 0.6824], ["O", 0.548, 0.2851, 0.8517], ["O", 0.8339, 0.6175, 0.609], ["Sr", 0.4206, 0.5777, 0.9334], ["O", 0.033, 0.4394, 0.8268], ["O", 0.1773, 0.1476, 0.664], ["Sr", 0.7063, 0.4306, 0.6914], ["O", 0.8931, 0.4291, 0.7283], ["O", 0.5164, 0.3284, 0.7853], ["O", 0.4968, 0.7184, 0.6685], ["O", 0.9547, 0.9856, 0.9646], ["O", 0.229, 0.061, 0.7377], ["B", 0.5527, 0.171, 0.8632], ["Sr", 0.1344, 0.9507, 0.6333], ["Sr", 0.3848, 0.9532, 0.7464], ["O", 0.1399, 0.7957, 0.8937], ["O", 0.9427, 0.61, 0.7809], ["O", 0.0258, 0.5103, 0.9622], ["Sr", 0.4112, 0.3043, 0.8918]]}, "structure_after_r2scan": {"lattice_angstrom": [[9.567, 5.524, 0.0], [-9.567, 5.524, 0.0], [0.0, 0.0, 49.305]], "sites_fractional": [["Ga", 0.986, 0.4778, 0.5681], ["Ga", 0.1709, 0.8267, 0.5735], ["Ga", 0.9984, 0.0096, 0.5723], ["Ga", 0.1718, 0.3309, 0.5602], ["Ga", 0.3303, 0.6648, 0.5626], ["Ga", 0.3332, 0.1594, 0.5715], ["Ga", 0.5, 0.5035, 0.5714], ["Ga", 0.6691, 0.8361, 0.5737], ["Ga", 0.5079, 0.0071, 0.5713], ["Ga", 0.671, 0.3369, 0.5632], ["Ga", 0.8352, 0.6653, 0.5736], ["Ga", 0.8374, 0.1841, 0.5693], ["N", 0.1564, 0.6538, 0.5568], ["N", 0.3355, 0.9948, 0.5571], ["N", 0.1714, 0.1642, 0.5554], ["N", 0.3358, 0.5014, 0.554], ["N", 0.4997, 0.8329, 0.5574], ["N", 0.4999, 0.3337, 0.5573], ["N", 0.6697, 0.6694, 0.5579], ["N", 0.8301, 0.0076, 0.5579], ["N", 0.6687, 0.1701, 0.5543], ["N", 0.8363, 0.5037, 0.5549], ["N", 0.0033, 0.8377, 0.5597], ["N", 0.0076, 0.3302, 0.5525], ["Ga", 0.1635, 0.6659, 0.5165], ["Ga", 0.3335, 0.9987, 0.5179], ["Ga", 0.1667, 0.1627, 0.5159], ["Ga", 0.3355, 0.5009, 0.5145], ["Ga", 0.5032, 0.836, 0.517], ["Ga", 0.4982, 0.3332, 0.5169], ["Ga", 0.6683, 0.668, 0.5183], ["Ga", 0.8329, 0.0008, 0.518], ["Ga", 0.6665, 0.1657, 0.5155], ["Ga", 0.8344, 0.5027, 0.5158], ["Ga", 0.0003, 0.8338, 0.519], ["Ga", 0.9992, 0.3328, 0.5142], ["N", 0.0, 0.5, 0.5034], ["N", 0.1667, 0.8333, 0.5034], ["N", 0.0, 0.0, 0.5034], ["N", 0.1667, 0.3333, 0.5034], ["N", 0.3333, 0.6667, 0.5034], ["N", 0.3333, 0.1667, 0.5034], ["N", 0.5, 0.5, 0.5034], ["N", 0.6667, 0.8333, 0.5034], ["N", 0.5, 0.0, 0.5034], ["N", 0.6667, 0.3333, 0.5034], ["N", 0.8333, 0.6667, 0.5034], ["N", 0.8333, 0.1667, 0.5034], ["Ga", 0.0, 0.5, 0.4637], ["Ga", 0.1667, 0.8333, 0.4637], ["Ga", 0.0, 0.0, 0.4637], ["Ga", 0.1667, 0.3333, 0.4637], ["Ga", 0.3333, 0.6667, 0.4637], ["Ga", 0.3333, 0.1667, 0.4637], ["Ga", 0.5, 0.5, 0.4637], ["Ga", 0.6667, 0.8333, 0.4637], ["Ga", 0.5, 0.0, 0.4637], ["Ga", 0.6667, 0.3333, 0.4637], ["Ga", 0.8333, 0.6667, 0.4637], ["Ga", 0.8333, 0.1667, 0.4637], ["N", 0.1667, 0.6667, 0.4507], ["N", 0.3333, 1.0, 0.4507], ["N", 0.1667, 0.1667, 0.4507], ["N", 0.3333, 0.5, 0.4507], ["N", 0.5, 0.8333, 0.4507], ["N", 0.5, 0.3333, 0.4507], ["N", 0.6667, 0.6667, 0.4507], ["N", 0.8333, 1.0, 0.4507], ["N", 0.6667, 0.1667, 0.4507], ["N", 0.8333, 0.5, 0.4507], ["N", 0.0, 0.8333, 0.4507], ["N", 1.0, 0.3333, 0.4507], ["Ga", 0.1667, 0.6667, 0.411], ["Ga", 0.3333, 1.0, 0.411], ["Ga", 0.1667, 0.1667, 0.411], ["Ga", 0.3333, 0.5, 0.411], ["Ga", 0.5, 0.8333, 0.411], ["Ga", 0.5, 0.3333, 0.411], ["Ga", 0.6667, 0.6667, 0.411], ["Ga", 0.8333, 1.0, 0.411], ["Ga", 0.6667, 0.1667, 0.411], ["Ga", 0.8333, 0.5, 0.411], ["Ga", 0.0, 0.8333, 0.411], ["Ga", 1.0, 0.3333, 0.411], ["N", 0.0, 0.5, 0.3981], ["N", 0.1667, 0.8333, 0.3981], ["N", 0.0, 0.0, 0.3981], ["N", 0.1667, 0.3333, 0.3981], ["N", 0.3333, 0.6667, 0.3981], ["N", 0.3333, 0.1667, 0.3981], ["N", 0.5, 0.5, 0.3981], ["N", 0.6667, 0.8333, 0.3981], ["N", 0.5, 0.0, 0.3981], ["N", 0.6667, 0.3333, 0.3981], ["N", 0.8333, 0.6667, 0.3981], ["N", 0.8333, 0.1667, 0.3981], ["Ga", 0.0, 0.5, 0.3584], ["Ga", 0.1667, 0.8333, 0.3584], ["Ga", 0.0, 0.0, 0.3584], ["Ga", 0.1667, 0.3333, 0.3584], ["Ga", 0.3333, 0.6667, 0.3584], ["Ga", 0.3333, 0.1667, 0.3584], ["Ga", 0.5, 0.5, 0.3584], ["Ga", 0.6667, 0.8333, 0.3584], ["Ga", 0.5, 0.0, 0.3584], ["Ga", 0.6667, 0.3333, 0.3584], ["Ga", 0.8333, 0.6667, 0.3584], ["Ga", 0.8333, 0.1667, 0.3584], ["N", 0.1667, 0.6667, 0.3454], ["N", 0.3333, 1.0, 0.3454], ["N", 0.1667, 0.1667, 0.3454], ["N", 0.3333, 0.5, 0.3454], ["N", 0.5, 0.8333, 0.3454], ["N", 0.5, 0.3333, 0.3454], ["N", 0.6667, 0.6667, 0.3454], ["N", 0.8333, 1.0, 0.3454], ["N", 0.6667, 0.1667, 0.3454], ["N", 0.8333, 0.5, 0.3454], ["N", 0.0, 0.8333, 0.3454], ["N", 1.0, 0.3333, 0.3454], ["H", 0.3333, 1.0, 0.3247], ["H", 0.1667, 0.1667, 0.3247], ["H", 0.3333, 0.5, 0.3247], ["H", 0.5, 0.8333, 0.3247], ["H", 0.6667, 0.6667, 0.3247], ["H", 0.6667, 0.1667, 0.3247], ["H", 0.8333, 0.5, 0.3247], ["H", 0.0, 0.8333, 0.3247], ["H", 1.0, 0.3333, 0.3247], ["Ga", 0.007, 0.5037, 0.9986], ["Ga", 0.1717, 0.8381, 0.997], ["Ga", 0.9887, 0.9973, 0.0015], ["Ga", 0.1763, 0.3307, 0.9993], ["Ga", 0.3263, 0.6643, 0.9996], ["Ga", 0.3214, 0.1789, 0.9997], ["Ga", 0.5011, 0.5014, 0.0004], ["Ga", 0.6669, 0.8372, 0.9996], ["Ga", 0.5002, 0.0061, 0.9992], ["Ga", 0.6615, 0.3356, 0.9982], ["Ga", 0.8305, 0.6664, 0.0067], ["Ga", 0.8271, 0.169, 0.9988], ["N", 0.1657, 0.6708, 0.0133], ["N", 0.334, 0.0115, 0.0111], ["N", 0.1537, 0.1574, 0.0152], ["N", 0.3367, 0.5039, 0.0134], ["N", 0.4962, 0.8335, 0.0114], ["N", 0.496, 0.3332, 0.013], ["N", 0.6661, 0.6709, 0.0143], ["N", 0.8265, 0.0042, 0.0138], ["N", 0.6654, 0.174, 0.0131], ["N", 0.8347, 0.4993, 0.0117], ["N", 0.9997, 0.8336, 0.0125], ["N", 0.0036, 0.3328, 0.0109], ["Ga", 0.1667, 0.6675, 0.0523], ["Ga", 0.3336, 0.0019, 0.0514], ["Ga", 0.1656, 0.1659, 0.0537], ["Ga", 0.3335, 0.5007, 0.0525], ["Ga", 0.4991, 0.833, 0.0517], ["Ga", 0.4994, 0.3326, 0.0525], ["Ga", 0.665, 0.6676, 0.0536], ["Ga", 0.8322, 0.0011, 0.0528], ["Ga", 0.6665, 0.1675, 0.0523], ["Ga", 0.8338, 0.4977, 0.0527], ["Ga", 0.0025, 0.8352, 0.0528], ["Ga", 0.0007, 0.3323, 0.0514], ["N", 0.0, 0.5, 0.0657], ["N", 0.1667, 0.8333, 0.0657], ["N", 0.0, 0.0, 0.0657], ["N", 0.1667, 0.3333, 0.0657], ["N", 0.3333, 0.6667, 0.0657], ["N", 0.3333, 0.1667, 0.0657], ["N", 0.5, 0.5, 0.0657], ["N", 0.6667, 0.8333, 0.0657], ["N", 0.5, 0.0, 0.0657], ["N", 0.6667, 0.3333, 0.0657], ["N", 0.8333, 0.6667, 0.0657], ["N", 0.8333, 0.1667, 0.0657], ["Ga", 0.0, 0.5, 0.1053], ["Ga", 0.1667, 0.8333, 0.1053], ["Ga", 0.0, 0.0, 0.1053], ["Ga", 0.1667, 0.3333, 0.1053], ["Ga", 0.3333, 0.6667, 0.1053], ["Ga", 0.3333, 0.1667, 0.1053], ["Ga", 0.5, 0.5, 0.1053], ["Ga", 0.6667, 0.8333, 0.1053], ["Ga", 0.5, 0.0, 0.1053], ["Ga", 0.6667, 0.3333, 0.1053], ["Ga", 0.8333, 0.6667, 0.1053], ["Ga", 0.8333, 0.1667, 0.1053], ["N", 0.1667, 0.6667, 0.1183], ["N", 0.3333, 1.0, 0.1183], ["N", 0.1667, 0.1667, 0.1183], ["N", 0.3333, 0.5, 0.1183], ["N", 0.5, 0.8333, 0.1183], ["N", 0.5, 0.3333, 0.1183], ["N", 0.6667, 0.6667, 0.1183], ["N", 0.8333, 1.0, 0.1183], ["N", 0.6667, 0.1667, 0.1183], ["N", 0.8333, 0.5, 0.1183], ["N", 0.0, 0.8333, 0.1183], ["N", 1.0, 0.3333, 0.1183], ["Ga", 0.1667, 0.6667, 0.158], ["Ga", 0.3333, 1.0, 0.158], ["Ga", 0.1667, 0.1667, 0.158], ["Ga", 0.3333, 0.5, 0.158], ["Ga", 0.5, 0.8333, 0.158], ["Ga", 0.5, 0.3333, 0.158], ["Ga", 0.6667, 0.6667, 0.158], ["Ga", 0.8333, 1.0, 0.158], ["Ga", 0.6667, 0.1667, 0.158], ["Ga", 0.8333, 0.5, 0.158], ["Ga", 0.0, 0.8333, 0.158], ["Ga", 1.0, 0.3333, 0.158], ["N", 0.0, 0.5, 0.171], ["N", 0.1667, 0.8333, 0.171], ["N", 0.0, 0.0, 0.171], ["N", 0.1667, 0.3333, 0.171], ["N", 0.3333, 0.6667, 0.171], ["N", 0.3333, 0.1667, 0.171], ["N", 0.5, 0.5, 0.171], ["N", 0.6667, 0.8333, 0.171], ["N", 0.5, 0.0, 0.171], ["N", 0.6667, 0.3333, 0.171], ["N", 0.8333, 0.6667, 0.171], ["N", 0.8333, 0.1667, 0.171], ["Ga", 0.0, 0.5, 0.2107], ["Ga", 0.1667, 0.8333, 0.2107], ["Ga", 0.0, 0.0, 0.2107], ["Ga", 0.1667, 0.3333, 0.2107], ["Ga", 0.3333, 0.6667, 0.2107], ["Ga", 0.3333, 0.1667, 0.2107], ["Ga", 0.5, 0.5, 0.2107], ["Ga", 0.6667, 0.8333, 0.2107], ["Ga", 0.5, 0.0, 0.2107], ["Ga", 0.6667, 0.3333, 0.2107], ["Ga", 0.8333, 0.6667, 0.2107], ["Ga", 0.8333, 0.1667, 0.2107], ["N", 0.1667, 0.6667, 0.2237], ["N", 0.3333, 1.0, 0.2237], ["N", 0.1667, 0.1667, 0.2237], ["N", 0.3333, 0.5, 0.2237], ["N", 0.5, 0.8333, 0.2237], ["N", 0.5, 0.3333, 0.2237], ["N", 0.6667, 0.6667, 0.2237], ["N", 0.8333, 1.0, 0.2237], ["N", 0.6667, 0.1667, 0.2237], ["N", 0.8333, 0.5, 0.2237], ["N", 0.0, 0.8333, 0.2237], ["N", 1.0, 0.3333, 0.2237], ["H", 0.3333, 1.0, 0.2444], ["H", 0.1667, 0.1667, 0.2444], ["H", 0.3333, 0.5, 0.2444], ["H", 0.5, 0.8333, 0.2444], ["H", 0.6667, 0.6667, 0.2444], ["H", 0.6667, 0.1667, 0.2444], ["H", 0.8333, 0.5, 0.2444], ["H", 0.0, 0.8333, 0.2444], ["H", 1.0, 0.3333, 0.2444], ["O", 0.5499, 0.9055, 0.7325], ["O", 0.9507, 0.529, 0.8854], ["O", 0.7487, 0.2907, 0.6622], ["O", 0.853, 0.8586, 0.743], ["O", 0.8007, 0.9578, 0.8035], ["Sr", 0.8201, 0.0649, 0.636], ["O", 0.4083, 0.5494, 0.8758], ["Sr", 0.0381, 0.014, 0.7754], ["O", 0.1652, 0.2382, 0.8762], ["O", 0.7623, 0.221, 0.7893], ["O", 0.4002, 0.9829, 0.6646], ["O", 0.9442, 0.6024, 0.6797], ["O", 0.0585, 0.8478, 0.6819], ["Sr", 0.5439, 0.8711, 0.8164], ["O", 0.8824, 0.3351, 0.5957], ["O", 0.2213, 0.0649, 0.9144], ["Sr", 0.0326, 0.8459, 0.9305], ["Sr", 0.125, 0.749, 0.8109], ["Sr", 0.1452, 0.978, 0.8661], ["O", 0.365, 0.9015, 0.7943], ["O", 0.8056, 0.7119, 0.6764], ["O", 0.5209, 0.5598, 0.7273], ["O", 0.2879, 0.6143, 0.9632], ["Sr", 0.6959, 0.6696, 0.7731], ["O", 0.1411, 0.975, 0.8171], ["Sr", 0.3522, 0.4857, 0.685], ["O", 0.164, 0.3149, 0.7152], ["Sr", 0.8636, 0.3552, 0.9215], ["B", 0.0205, 0.1671, 0.8762], ["Sr", 0.9801, 0.6802, 0.7348], ["B", 0.5908, 0.4304, 0.9498], ["O", 0.7016, 0.5947, 0.8199], ["O", 0.0074, 0.0666, 0.607], ["O", 0.4693, 0.3647, 0.6637], ["O", 0.6585, 0.3633, 0.9611], ["O", 0.1868, 0.8443, 0.9613], ["Sr", 0.6663, 0.793, 0.7042], ["B", 0.8269, 0.9137, 0.9502], ["Sr", 0.5293, 0.1996, 0.6352], ["O", 0.2107, 0.7218, 0.7304], ["O", 0.8132, 0.0548, 0.6849], ["Sr", 0.3185, 0.1214, 0.6904], ["O", 0.1963, 0.7945, 0.6085], ["B", 0.9348, 0.723, 0.6786], ["Sr", 0.3645, 0.9299, 0.9181], ["O", 0.4941, 0.67, 0.792], ["O", 0.6993, 0.8405, 0.9629], ["O", 0.6505, 0.1135, 0.9221], ["Sr", 0.0079, 0.0393, 0.7051], ["Sr", 0.7114, 0.9801, 0.8904], ["O", 0.4716, 0.7657, 0.8987], ["O", 0.5232, 0.2139, 0.7227], ["Sr", 0.6349, 0.6349, 0.6365], ["Sr", 0.4651, 0.4932, 0.8218], ["Sr", 0.6077, 0.0718, 0.6948], ["Sr", 0.9566, 0.3407, 0.6946], ["O", 0.6322, 0.0881, 0.8537], ["Sr", 0.1436, 0.4692, 0.8727], ["Sr", 0.8104, 0.4718, 0.8348], ["O", 0.2579, 0.297, 0.9696], ["O", 0.6646, 0.8396, 0.6102], ["B", 0.6563, 0.0973, 0.9491], ["O", 0.2034, 0.4049, 0.7605], ["O", 0.1599, 0.4574, 0.9275], ["O", 0.7892, 0.1638, 0.9618], ["O", 0.5923, 0.7698, 0.8579], ["O", 0.1391, 0.4917, 0.6616], ["O", 0.9904, 0.1989, 0.7492], ["O", 0.4081, 0.0566, 0.8691], ["O", 0.4425, 0.497, 0.6054], ["Sr", 0.3746, 0.3181, 0.7459], ["O", 0.531, 0.0171, 0.9626], ["Sr", 0.8604, 0.1791, 0.8283], ["Sr", 0.6749, 0.3347, 0.7626], ["O", 0.8446, 0.9163, 0.9232], ["Sr", 0.4323, 0.8234, 0.6305], ["B", 0.1599, 0.5251, 0.9504], ["O", 0.3212, 0.1491, 0.6077], ["Sr", 0.9948, 0.4209, 0.7765], ["O", 0.5676, 0.5223, 0.9657], ["B", 0.4897, 0.6947, 0.8769], ["Sr", 0.2509, 0.2998, 0.6304], ["Sr", 0.8238, 0.8148, 0.8379], ["B", 0.1196, 0.3073, 0.7416], ["O", 0.9519, 0.2272, 0.8896], ["O", 0.9816, 0.7167, 0.856], ["O", 0.5545, 0.4202, 0.9236], ["Sr", 0.1065, 0.1899, 0.9304], ["O", 0.9423, 0.0391, 0.8641], ["Sr", 0.3951, 0.1145, 0.8131], ["O", 0.5685, 0.0449, 0.6058], ["Sr", 0.38, 0.659, 0.7508], ["Sr", 0.9369, 0.4929, 0.6361], ["Sr", 0.7547, 0.0309, 0.76], ["B", 0.0191, 0.6689, 0.879], ["Sr", 0.2161, 0.729, 0.6826], ["O", 0.5813, 0.2781, 0.8542], ["O", 0.8244, 0.6196, 0.6089], ["Sr", 0.4402, 0.5797, 0.9298], ["O", 0.028, 0.4391, 0.8281], ["O", 0.1463, 0.1309, 0.6633], ["Sr", 0.6828, 0.4315, 0.6935], ["O", 0.8577, 0.4242, 0.7298], ["O", 0.4708, 0.3227, 0.7884], ["O", 0.4945, 0.7167, 0.6665], ["O", 0.9573, 0.9833, 0.9645], ["O", 0.2049, 0.0604, 0.7387], ["B", 0.5461, 0.141, 0.8599], ["Sr", 0.1138, 0.9457, 0.6334], ["Sr", 0.3612, 0.9581, 0.747], ["O", 0.1281, 0.7678, 0.8946], ["O", 0.9334, 0.6096, 0.7818], ["O", 0.0315, 0.4986, 0.9614], ["Sr", 0.4105, 0.2759, 0.8887]]}, "definitions": "The barrier for holes is the channel's valence edge less the insulator's, and that for electrons is the insulator's conduction edge less the channel's. By our own rule, the glass's valence edge passes over one filled level for every 20 anions, which in oxides usually puts it 0.2 to 0.7 eV under the highest, and with nitrogen can put it further. Its conduction edge passes over up to as many empty levels that are spread over fewer than ten atoms.", "run_times": ["r²SCAN and HSE06 on the channel's crystal (4 atoms): 11 s on 16 vCPUs (Intel Xeon).", "melt, quench and vibrations of the glass with PET-MAD, 6 runs (105 atoms): 1,417 to 2,398 s each on 4 vCPUs (AMD EPYC).", "r²SCAN relaxation of the glass in the DFT code, 6 runs (105 atoms): 126 to 584 s each on 16 vCPUs (AMD EPYC, Intel Xeon).", "levels of the glass in the DFT code, once with HSE06 and twice with dielectric-dependent PBE0, 6 runs (105 atoms): 237 to 381 s each on 16 vCPUs (AMD EPYC, Intel Xeon).", "melt and quench of the insulator on the channel with PET-MAD, 10 runs (282 atoms): 996 to 1,590 s each on 16 vCPUs (AMD EPYC).", "r²SCAN relaxation of the stack in the DFT code, 10 runs (372 atoms): 498 to 1,105 s each on 16 vCPUs (AMD EPYC, Intel Xeon)."]}